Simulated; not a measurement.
{"formula": "ZnIrF6", "space_group": "R-3", "property": "surface energy and band edges", "of": {"face": "(1 0 -1 1)", "termination": "half a plane of Zn, with F at 0.45 Å beneath it as cut"}, "method": {"name": "r²SCAN on a slab, with HSE06 for the band edges that are marked so", "program": "dft", "known_error": "Magnets with a gap are untested, and on ten faces of other crystals ionisation energies were on average 0.8 eV too low in r²SCAN and 0.4 eV off in HSE06, and up to 1.7 and 1.1 too low."}, "notes": ["The slab was started in the crystal's magnetic order, and no other was tried at the face.", "The band edges are the crystal's own, and leave out the face's states in the gap.", "The moments are sizes, for each element's outermost atoms, however deep those lie. Each is within a sphere whose radius is about 0.4 of its atom's shortest bond, so a change in that bond at the face changes the value by that alone.", "The cut leaves half of one plane on each side, and a face that ends in a whole plane can have very different values.", "The cut breaks 12.5 Zn–F (2.02 Å) bonds per nm², for the two new faces together.", "The slab's atoms weren't shaken in DFT, so any distortion that orders the orbitals at the face may have been missed. In our tests with a U on six faces whose ions have a choice of orbitals, shaking lowered two surface energies, by 12 and 23%.", "The slab is bare and stoichiometric. A learned potential (PET-OMat) chose its cut and starting positions, from which r²SCAN relaxed it, with its middle held. A reconstruction may have been missed.", "The remaining notes are on the crystal's structure and ground state.", "With spin–orbit coupling a gap in r²SCAN is usually too narrow, so it needn't be nearer the real one than the gap without.", "The magnetic orders were compared without spin–orbit coupling, which is strong on Ir, and can change which is lowest.", "r²SCAN can choose the wrong magnetic order, or give one to a crystal that really has none."], "caution": "Some of these results are doubtful; see the notes after them.", "values": {"surface_energy_J_per_m2": 0.61, "ionisation_energy_eV": 7.47, "electron_affinity_eV": 6.99, "ionisation_energy_hse06_eV": 8.82, "electron_affinity_hse06_eV": 6.72, "gap_at_face_eV": 0.17, "filled_surface_states_above_valence_top_eV": 0.3, "tensile_surface_stress_averaged_over_directions_N_per_m": -0.9, "outer_atoms_move_out_from_slab_middle_A": {"Zn": -1.23}, "moment_within_spheres_of_topmost_atoms_μB": {"Ir": 0.45}, "their_moment_within_spheres_in_the_crystal_μB": {"Ir": 0.52}}, "structure": {"cell": {"a": 4.993, "c": 13.801}, "sites": [["Zn", "3a", 0, 0, 0], ["Ir", "3b", 0, 0, 0.5], ["F", "18f", 0.0097, 0.3592, 0.2491]], "relaxed_in": "r²SCAN", "starting_structure": "a calculated one, made by putting other elements into a structure from the Materials Project or the Crystallography Open Database and relaxing it with the learned potential PET-OMat", "slab": {"atoms": 80, "thickness_A": 20.6, "surface_cell": {"a": 5.43, "b": 8.91, "gamma": 95.4}}}, "ground_state": {"method": "r²SCAN", "program": "dft", "energy_above_hull_meV_per_atom": 0, "magnetic_order": "ferromagnetic", "kind_of_order_is_decided_in_this_method": false}, "notes_on_the_results": {"notes": ["Those differ slightly, which adds to the error of any difference between the runs, and can by itself fail a check.", "Relaxing forms new Zn–F bonds of 2.02 Å in place of severed ones.", "It moves Zn atoms by up to 1.3 Å, so the values are of a face that has rearranged, and may no longer end as it was cut.", "The values leave out spin–orbit coupling, which takes the crystal's gap from 0.48 to 0.34 eV, and can move both band edges.", "Another cut of this face, which the learned potential puts about as low or lower, wasn't calculated to the end or failed a check.", "The remaining notes are on the crystal's structure and ground state.", "The magnetic order is undecided, since the lowest states are too close to rank with confidence.", "Without a U, the gap in r²SCAN of a compound with moments on an open d shell can be several times too narrow.", "Spin–orbit coupling takes the ground state's largest spin moment from 0.52 to 0.30 μB."]}, "run_times": {"this_property": ["The learned potential PET-OMat, first guess at the structure, which DFT may not use (8 atoms): 12 s on 4 vCPUs (AMD EPYC).", "The learned potential PET-OMat, screening and relaxations of candidate slabs, 3 runs (at most 96 atoms): from 2.0 min (1 face) to 8.4 min (14 faces) on 16 vCPUs (AMD EPYC), summing to 13 min.", "r²SCAN relaxation in a fixed cell, 12 runs (spin-polarised, cell with vacuum): from 43 s (24 atoms, 25 k-points, 7 steps) to 5.0 min (80 atoms, 40 k-points, 5 steps) on 16 vCPUs, summing to 24 min.", "r²SCAN single point (24 atoms, 110 k-points, spin-polarised, cell with vacuum): 5 s on one H100 GPU.", "r²SCAN single point, 3 runs (8 atoms, spin-polarised): from 26 s (324 k-points) to 2.9 min (1,980 k-points) on 4 vCPUs, summing to 3.8 min.", "r²SCAN single point, 19 runs (spin-polarised): from 15 s (24 atoms, 25 k-points, cell with vacuum) to 9.0 min (40 atoms, 110 k-points, cell with vacuum) on 16 vCPUs, summing to 43 min.", "r²SCAN single point with band energies, 4 runs (spin-polarised, cell with vacuum): from 2.1 min (40 atoms, 121 k-points, bands at 14 k-points) to 8.3 min (80 atoms, 77 k-points, bands at 29 k-points) on 16 vCPUs, summing to 19 min.", "r²SCAN single point with band energies, 2 runs (8 atoms, bands at 1 k-point, spin-polarised): 8 s (81 k-points) and 11 s (6×6×6 k-mesh) on 4 vCPUs (AMD EPYC).", "HSE06 single point with band energies (8 atoms, 81 k-points, bands at 3 k-points, spin-polarised): 14 s on 16 vCPUs (AMD EPYC).", "HSE06 single point, 4 runs (spin-polarised, cell with vacuum): from 2.2 min (24 atoms, 25 k-points) to 9.9 min (48 atoms, 15 k-points) on 16 vCPUs (AMD EPYC), summing to 19 min.", "r²SCAN single point (40 atoms, 36 k-points, spin-polarised, cell with vacuum): 10 min on 16 vCPUs (AMD EPYC).", "r²SCAN relaxation in a fixed cell (24 atoms, 25 k-points, spin-polarised, cell with vacuum, 7 steps): 4.2 min on 16 vCPUs (AMD EPYC).", "Together these used 36 vCPU-hours and 5 s of an H100.", "These runs were for 5 cuts of its faces together."]}}